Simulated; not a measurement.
{"formula": "C30H34", "space_group": "P-1", "property": "band gap", "method": {"name": "HSE06, without phonons or spin–orbit coupling, but for the values that name the coupling", "program": "dft", "known_error": ""}, "notes": ["Coordinates of k are in the reciprocal axes of the conventional cell."], "structure": {"cell": {"a": 4.638, "b": 10.174, "c": 11.679, "alpha": 84.05, "beta": 80.97, "gamma": 86.05}, "sites": [["C", "2i", 0.0194, 0.2803, 0.2042], ["C", "2i", 0.0326, 0.0305, 0.733], ["C", "2i", 0.0757, 0.5396, 0.6553], ["C", "2i", 0.1243, 0.8132, 0.8561], ["C", "2i", 0.1233, 0.1638, 0.5376], ["C", "2i", 0.1545, 0.9467, 0.8282], ["C", "2i", 0.1965, 0.6561, 0.7008], ["C", "2i", 0.2603, 0.0712, 0.6275], ["C", "2i", 0.278, 0.7712, 0.9551], ["C", "2i", 0.3142, 0.6532, 0.0208], ["C", "2i", 0.3289, 0.9942, 0.9084], ["C", "2i", 0.4032, 0.8845, 0.9839], ["C", "2i", 0.3899, 0.243, 0.8606], ["C", "2i", 0.43, 0.1176, 0.9246], ["C", "2i", 0.4835, 0.6479, 0.1129], ["H", "2i", 0.0182, 0.462, 0.7257], ["H", "2i", 0.0534, 0.8831, 0.492], ["H", "2i", 0.0781, 0.8797, 0.233], ["H", "2i", 0.0291, 0.2545, 0.5747], ["H", "2i", 0.1217, 0.4302, 0.3832], ["H", "2i", 0.1365, 0.0219, 0.2966], ["H", "2i", 0.1117, 0.3589, 0.1402], ["H", "2i", 0.204, 0.2306, 0.2423], ["H", "2i", 0.2349, 0.4962, 0.5884], ["H", "2i", 0.218, 0.564, 1.0042], ["H", "2i", 0.2583, 0.7322, 0.6293], ["H", "2i", 0.2819, 0.1923, 0.461], ["H", "2i", 0.2598, 0.2531, 0.7906], ["H", "2i", 0.3596, 0.9819, 0.5891], ["H", "2i", 0.3979, 0.6242, 0.736], ["H", "2i", 0.4387, 0.1185, 0.6556], ["H", "2i", 0.5144, 0.5539, 0.1636]], "relaxed_in": "r²SCAN+rVV10", "starting_structure": "a measured one from the Crystallography Open Database"}, "values": {"band_gap_eV": 1.45, "gap_type": "direct", "valence_top_at": "zone-boundary point k = (0.5, 0.5, 0.5)", "conduction_bottom_at": "zone-boundary point k = (0.5, 0.5, 0.5)", "least_direct_gap_eV": 1.45, "band_gap_with_spin_orbit_eV": 1.45}, "ground_state": {"method": "r²SCAN+rVV10", "program": "dft", "energy_above_hull_meV_per_atom": 104, "band_gap_eV": 0.92, "magnetic_order": "none"}, "notes_on_the_results": {"notes": ["The valence bands are as high at the zone-boundary point k = (0.5, 0, 0), to within 0.01 eV.", "Spin–orbit coupling doesn't change the gap in r²SCAN on this structure, and so is taken not to change HSE06's.", "The remaining notes are on the crystal's structure and ground state.", "Its volume ends 9% smaller than in the measured structure from which it began. The calculation leaves out thermal and zero-point expansion."]}, "run_times": {"this_property": ["HSE06 single point with band energies (64 atoms, 24 k-points, bands at 6 k-points): 40 s on 32 vCPUs (Intel Xeon).", "r²SCAN single point, 2 runs (64 atoms): 7 s (20 k-points) and 15 s (84 k-points) on 16 vCPUs (AMD EPYC).", "r²SCAN single point with band energies, 2 runs (64 atoms, 48 k-points): 22 s (bands at 44 k-points) and 80 s (bands at 154 k-points) on 16 vCPUs (Intel Xeon).", "r²SCAN+SOC single point with band energies (64 atoms, 32 k-points, with a search for the band edges over many further k-points): 27 s on 16 vCPUs (AMD EPYC).", "Together these used 62 vCPU-minutes.", "Of these, the runs added for a study of the band edges with spin–orbit coupling (methods run: r²SCAN, r²SCAN+SOC) used 40 vCPU-minutes.", "A calculation may also rest on runs that weren't added for it."]}}